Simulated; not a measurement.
{"formula": "SrAgScF6", "space_group": "P-31c", "property": "band gap under pressure", "method": {"name": "r²SCAN, from cells of slightly less and more volume with the shape and atoms relaxed, at 0 K", "program": "dft", "known_error": "In our tests of r²SCAN on nine mostly stiff crystals without moments, the gap's dE/d ln V was on average 1.0 eV from the measured one and its dE/dP 7 meV per GPa, though a soft crystal's error per GPa can be many times that."}, "notes": ["The remaining notes are on the crystal's structure and ground state.", "r²SCAN puts Cu's and Ag's filled d levels too high, so such a compound's gap is typically 1 to 2 eV too narrow, and can close."], "caution": "Some of these results are doubtful; see the notes after them.", "values": {"gap_slope_with_pressure_meV_per_GPa": -8.2, "gap_slope_with_log_volume_eV": 0.43, "least_direct_gap_slope_with_log_volume_eV": 0.43, "hydrostatic_bulk_modulus_GPa": 52.1}, "structure": {"cell": {"a": 5.817, "c": 10.055}, "sites": [["Ag", "2c", "1/3", "2/3", 0.25], ["Sr", "2b", 0, 0, 0], ["Sc", "2d", "2/3", "1/3", 0.25], ["F", "12i", 0.0562, 0.3716, 0.6358]], "relaxed_in": "r²SCAN", "starting_structure": "a calculated one from the Alexandria database"}, "ground_state": {"method": "r²SCAN", "program": "dft", "energy_above_hull_meV_per_atom": 60, "band_gap_eV": 3.71, "magnetic_order": "none"}, "notes_on_the_results": {"notes": ["With 2% less and more volume (steps of 0.02 in ln V), and the shape and atoms relaxed, the pressure changes by +1.06 and −1.02 GPa, which is a bulk modulus of 52.1 GPa. Each 1% of volume changes a by 0.06% and c by 0.88%.", "The r²SCAN gap changes by −10 meV when squeezed and by +7 meV when stretched, so dE/d ln V is 0.43 eV and dE/dP is −8.2 meV per GPa.", "The gap stays direct, so the least direct gap has nearly the same slope.", "A slope of under 1 eV in the volume is within the method's error, so even its sign is unsure."]}, "run_times": {"this_property": ["r²SCAN relaxation in a fixed cell, 7 runs (18 atoms, 196 k-points): from 10 s (1 step) to 17 s (4 steps) on 16 vCPUs (AMD EPYC), summing to 90 s.", "r²SCAN single point with band energies, 3 runs (18 atoms, 48 k-points, bands at 30 k-points): 16 to 17 s each on 4 vCPUs (AMD EPYC), summing to 49 s.", "Together these used 27 vCPU-minutes."]}}